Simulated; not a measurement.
{"formula": "RaSrCe2O6", "space_group": "P2_1/m", "property": "electric field gradients and quadrupole couplings", "method": {"name": "r²SCAN", "program": "dft", "known_error": "In our tests on 74 crystals, 83 quadrupole couplings of various elements lay typically 10% from the measured ones, and within 25% four times in five, though small ones can be far off."}, "notes": ["The gradients are for atoms at rest. Vzz is the tensor's principal value of largest size. A coupling is the size of eQVzz/h, for the isotope's tabulated quadrupole moment Q (Stone, IAEA, INDC(NDS)-0833, 2021). A site's number counts its element's sites in the structure's order.", "Spin–orbit coupling is left out, which can move the gradients at and beside Ce. In our tests it moved some heavy elements' by next to nothing, and Bi's in Bi₂Se₃ by over half.", "We haven't compared a gradient at Ra with measurement, so the known error doesn't cover it.", "The remaining notes are on the crystal's structure and ground state.", "Nearly all the compounds of Ra from which the hull is built are copies of like elements' compounds, so a missing competing phase is likelier than usual.", "The gap in r²SCAN is typically 20 to 30% too narrow, by our tests.", "With spin–orbit coupling a gap in r²SCAN is usually too narrow, so it needn't be nearer the real one than the gap without."], "caution": "Some of these results are doubtful; see the notes after them.", "structure": {"cell": {"a": 6.189, "b": 8.8, "c": 6.215, "beta": 89.96}, "sites": [["Ra", "2e", 0.0062, 0.25, 0.5225], ["Sr", "2e", 0.4991, 0.25, 0.0293], ["Ce", "2a", 0, 0, 0], ["Ce", "2d", 0.5, 0, 0.5], ["O", "2e", 0.5588, 0.25, 0.4421], ["O", "2e", 0.9102, 0.25, 1.01], ["O", "4f", 0.2104, 0.024, 0.2895], ["O", "4f", 0.2955, 0.0535, 0.7959]], "relaxed_in": "r²SCAN", "starting_structure": "a guess, made by putting other elements into another crystal's structure, with its cell estimated from like compounds, by learned potentials and a fit to DFT's volumes"}, "values": {"sites": {"Ra": {"Vzz_1e21_V_per_m2": 10.7, "asymmetry": 0.16}, "Sr": {"Vzz_1e21_V_per_m2": -8.36, "asymmetry": 0.31, "isotope": "87Sr", "quadrupole_coupling_size_MHz": 61.7, "highest_NQR_line_MHz": 10.2}, "Ce1": {"Vzz_1e21_V_per_m2": -6.4, "asymmetry": 0.43}, "Ce2": {"Vzz_1e21_V_per_m2": -6.09, "asymmetry": 0.21}, "O1": {"Vzz_1e21_V_per_m2": 0.63, "asymmetry": 0.66, "Vzz_axis": "at 83° to its shortest bond (to Ce)", "isotope": "17O", "quadrupole_coupling_size_MHz": 0.391, "highest_NQR_line_MHz": 0.109}, "O2": {"Vzz_1e21_V_per_m2": -0.73, "asymmetry": 0.86, "Vzz_axis": "along b", "isotope": "17O", "quadrupole_coupling_size_MHz": 0.449, "highest_NQR_line_MHz": 0.122}, "O3": {"Vzz_1e21_V_per_m2": 1.07, "asymmetry": 0.32, "Vzz_axis": "at 88° to its shortest bond (to Ce)", "isotope": "17O", "quadrupole_coupling_size_MHz": 0.66, "highest_NQR_line_MHz": 0.194}, "O4": {"Vzz_1e21_V_per_m2": -0.64, "asymmetry": 0.8, "Vzz_axis": "at 15° to its shortest bond (to Ce)", "isotope": "17O", "quadrupole_coupling_size_MHz": 0.394, "highest_NQR_line_MHz": 0.108}}}, "ground_state": {"method": "r²SCAN", "program": "dft", "energy_above_hull_meV_per_atom": 34, "magnetic_order": "none"}, "notes_on_the_results": {"notes": ["By Löwdin's projections, O2's p orbital along the axis of Vzz holds 1.58 electrons, and the two across it 1.65 each on average; O3's p orbital along the axis of Vzz holds 1.64 electrons, and the two across it 1.61 each on average; O4's p orbital along the axis of Vzz holds 1.58 electrons, and the two across it 1.65 each on average. These counts move charge from anions to cations, so they compare only between sites with like neighbours, and to about 0.03 electron. In our tests an imbalance of under 0.2 electron followed the gradient poorly.", "Where the asymmetry is near 1, Vzz's sign and axis say little."]}, "run_times": {"this_property": ["r²SCAN single point with electric field gradients (20 atoms, 108 k-points): 32 s on 16 vCPUs (Intel Xeon).", "r²SCAN single point (20 atoms, 108 k-points): 43 s on 16 vCPUs (Intel Xeon).", "Together these used 20 vCPU-minutes."]}}